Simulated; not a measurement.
{"formula": "C8H6Br4", "space_group": "P-1", "property": "Bader charges", "method": {"name": "r²SCAN+rVV10, with Bader's analysis of the density", "program": "our DFT code", "known_error": "In our tests on over 100 crystals, our DFT code's and VASP's mean charges of an element differed by 0.01 e in the median, and by about 0.3 e at most, in perchlorates, where our DFT code's match a calculation with all the electrons."}, "notes": ["Sites are numbered by element in the order of the structure's list, and are given only where an element's atoms differ by 0.05 e or more.", "A Bader charge is not an oxidation state: in a salt it's usually smaller, and in an alloy it also counts how the atoms share the space.", "Our own script averages the atoms' charges, and gives any maximum of the density on a bond between two like atoms of a non-metal or metalloid to those atoms.", "The remaining notes are on the crystal's structure and ground state.", "In a crystal of molecules, the gap in r²SCAN+rVV10 was typically 35 to 45% narrower than by G₀W₀ in our tests."], "structure": {"cell": {"a": 6.963, "b": 7.533, "c": 10.415, "alpha": 108.97, "beta": 97.16, "gamma": 90.1}, "sites": [["C", "2i", 0.1658, 0.4266, 0.1892], ["C", "2i", 0.1839, 0.056, 0.2444], ["C", "2i", 0.2045, 0.4102, 0.3283], ["C", "2i", 0.2203, 0.2396, 0.3557], ["C", "2i", 0.2313, 0.5787, 0.4382], ["C", "2i", 0.2674, 0.2426, 0.4904], ["C", "2i", 0.275, 0.5796, 0.5719], ["C", "2i", 0.2949, 0.4104, 0.5979], ["H", "2i", 0.1461, 0.0629, 0.1423], ["H", "2i", 0.1646, 0.572, 0.1925], ["H", "2i", 0.2181, 0.7104, 0.4174], ["H", "2i", 0.2823, 0.11, 0.5098], ["H", "2i", 0.2952, 0.7119, 0.6555], ["H", "2i", 0.3321, 0.4107, 0.7022], ["Br", "2i", 0.0356, 0.0835, 0.7259], ["Br", "2i", 0.0919, 0.6777, 0.9086], ["Br", "2i", 0.3679, 0.3172, 0.0748], ["Br", "2i", 0.4157, 0.9038, 0.2305]], "relaxed_in": "r²SCAN+rVV10", "starting_structure": "a measured one from the Crystallography Open Database"}, "values": {"mean_charges_e": {"C": -0.01, "H": 0.09, "Br": -0.11}, "charges_of_unlike_sites_e": {"C1": -0.04, "C2": -0.04, "C3": 0.02, "C4": 0.02, "C5": -0.02, "C6": -0.02, "C7": -0.01, "C8": -0.02, "H1": 0.14, "H2": 0.14, "H3": 0.07, "H4": 0.06, "H5": 0.08, "H6": 0.06}, "mean_basin_volumes_Å3": {"C": 9.8, "H": 6.0, "Br": 35.0}}, "ground_state": {"method": "r²SCAN+rVV10", "program": "our DFT code", "energy_above_hull_meV_per_atom": 167, "magnetic_order": "none"}, "notes_on_the_results": {"notes": ["The remaining notes are on the crystal's structure and ground state.", "Its volume ends 5% smaller than in the measured structure from which it began. The calculation leaves out thermal and zero-point expansion."]}, "run_times": {"this_property": ["Our DFT code, r²SCAN+rVV10 single point with Bader charges (36 atoms, 90 k-points): 43 s on 16 vCPUs (Intel Xeon)."]}}